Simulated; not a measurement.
{"material": "amorphous Nb₀.₉Ti₀.₁O₂.₄₅ on SiGe", "family": "amorphous insulators on silicon, germanium and other cubic channels", "design": {"channel": "SiGe", "host": "Nb", "guest": "Ti", "share": 0.1, "nitrogen": 0}, "what": "one periodic stack of amorphous Nb₀.₉Ti₀.₁O₂.₄₅ and SiGe(001), with two interfaces", "formula": "Nb30Ti3Ge44O97Si44", "method": "A stack is periodic, with two abrupt interfaces on SiGe(001), and has no native oxide, interlayer, hydrogen or fixed charge. The insulator has just enough extra anions to take the electrons of the faces' cut bonds. The channel is an unstrained, ordered cell of eight atoms, and not a random alloy. The insulator was melted and quenched between the faces by the learned potential PET-MAD, with every mass set to 25 u, under restraints that keep the channel whole, its back bonds free of anions, the anions apart and the film unpolarised. Then r²SCAN relaxed it for up to about eight steps at one k-point, with the channel's inner planes held, and lined up the two sides by the potentials at their atoms. The insulator's edges are medians over 6 cells of the glass alone, which PET-MAD quenched and r²SCAN relaxed. They are from PBE0 with 1/ε∞ of exact exchange, in one snapshot of PET-MAD's zero-point and 300 K vibrations. The channel's edges are HSE06's at r²SCAN's lattice, with the valence edge raised as spin–orbit coupling raises r²SCAN's. The code is our DFT code, but for the channel's lattice and spin–orbit shift and the glass's ε∞, which are VASP's.", "check_against_measurements": {"summary": "This method failed its check, against internal photoemission from one group on 12 channels and photoemission from seven groups on silicon. Between channels, a change in the insulator's conduction edge over the channel's valence edge was 0.68 eV off (root mean square), where 0.5 was allowed and predicting no change gives 0.70. A change of insulator was 0.69 eV off for electrons, against 0.64, and 0.87 for holes, against 0.92. Without silica, both were about twice as far off as predicting no change. Against internal photoemission, the conduction edges of insulators other than silica lay 0.5 eV too low on silicon, on average, and 0.5 eV too high on germanium. Barriers for holes were 0.7 eV too high on average, and Al₂O₃'s and HfO₂'s on silicon 0.9 to 2.3 eV too high. Nine of the alloy channels weren't compared, SiGe among them. The channel's gap, which the barrier for electrons subtracts, is unchecked, as are the density, the permittivity and the bonds.", "properties": {}}, "caveats": ["The potential feels no long-range field, and it sets where the ions near the interface end up, and so the interface's dipole. Melting eight pairs again in r²SCAN moved their mean barriers by up to 0.7 eV, and the standard errors leave that out.", "A stack has a gap if r²SCAN gives it over 0.3 eV at its one k-point. The others are averaged in, and the mean is unsound if they are the majority.", "By our own rule, a cell is partly crystallised if its cations' strongest Bragg peak is over half a perfect crystal's. Glassy ones have 0.15 to 0.4 of it, and some lie between.", "The hybrid's gaps of these glasses can miss those of real films by about 2 eV either way. Silica's is 9.9 eV against a measured 8.9 (Afanas'ev and Stesmans, 2000)."], "this_stack": {"electron_barrier_ev": 0.842, "hole_barrier_ev": 3.679, "r2scan_gap_at_one_k_point_ev": 0.965}, "mean_of_all_stacks": {"electron_barrier_ev": 0.386, "hole_barrier_ev": 4.137, "percent_with_a_gap": 60.0}, "partly_crystallised": false, "strongest_bragg_peak_of_the_cations": 0.193, "mean_atom_of_the_channel_faces": {"bonds_to_insulator_anions": 2.0, "bonds_to_insulator_cations": 0.0, "bonds_along_the_face": 0.0, "share_with_under_four_bonds": 0.0}, "largest_force_left_ev_angstrom": 0.36, "quench_ps": 14.4, "structure_from_learned_potential": {"lattice_angstrom": [[11.106, 0.0, 0.0], [0.0, 11.106, 0.0], [0.0, 0.0, 36.886]], "sites_fractional": [["Si", 0.0121, 0.0356, 0.3792], ["Ge", 0.2339, 0.2311, 0.3775], ["Si", 0.0212, 0.5201, 0.3818], ["Ge", 0.2233, 0.7379, 0.3786], ["Si", 0.5391, 0.0058, 0.3794], ["Ge", 0.7237, 0.2371, 0.3763], ["Si", 0.5162, 0.5274, 0.3757], ["Ge", 0.7246, 0.737, 0.373], ["Si", 0.12, 0.3783, 0.3414], ["Ge", 0.3847, 0.1138, 0.3436], ["Si", 0.1095, 0.8817, 0.3422], ["Ge", 0.3749, 0.6329, 0.3396], ["Si", 0.6111, 0.3779, 0.3391], ["Ge", 0.8764, 0.1331, 0.339], ["Si", 0.6221, 0.8789, 0.3348], ["Ge", 0.8824, 0.6219, 0.3416], ["Si", 0.0037, 0.2544, 0.3018], ["Ge", 0.2469, 0.9984, 0.3039], ["Si", 0.0001, 0.751, 0.3026], ["Ge", 0.2472, 0.5014, 0.3027], ["Si", 0.4972, 0.2456, 0.3024], ["Ge", 0.7524, 0.0042, 0.3005], ["Si", 0.4992, 0.7514, 0.3003], ["Ge", 0.7483, 0.4991, 0.3028], ["Si", 0.1223, 0.125, 0.2635], ["Ge", 0.3778, 0.375, 0.2635], ["Si", 0.1223, 0.625, 0.2635], ["Ge", 0.3778, 0.875, 0.2635], ["Si", 0.6223, 0.125, 0.2635], ["Ge", 0.8778, 0.375, 0.2635], ["Si", 0.6223, 0.625, 0.2635], ["Ge", 0.8778, 0.875, 0.2635], ["Si", 0.0027, 0.0, 0.2258], ["Ge", 0.2472, 0.25, 0.2258], ["Si", 0.0027, 0.5, 0.2258], ["Ge", 0.2472, 0.75, 0.2258], ["Si", 0.5027, 0.0, 0.2258], ["Ge", 0.7472, 0.25, 0.2258], ["Si", 0.5027, 0.5, 0.2258], ["Ge", 0.7472, 0.75, 0.2258], ["Si", 0.1223, 0.375, 0.1882], ["Ge", 0.3778, 0.125, 0.1882], ["Si", 0.1223, 0.875, 0.1882], ["Ge", 0.3778, 0.625, 0.1882], ["Si", 0.6223, 0.375, 0.1882], ["Ge", 0.8778, 0.125, 0.1882], ["Si", 0.6223, 0.875, 0.1882], ["Ge", 0.8778, 0.625, 0.1882], ["Si", 0.0027, 0.25, 0.1505], ["Ge", 0.2472, 0.0, 0.1505], ["Si", 0.0027, 0.75, 0.1505], ["Ge", 0.2472, 0.5, 0.1505], ["Si", 0.5027, 0.25, 0.1505], ["Ge", 0.7472, 0.0, 0.1505], ["Si", 0.5027, 0.75, 0.1505], ["Ge", 0.7472, 0.5, 0.1505], ["Si", 0.1223, 0.125, 0.1129], ["Ge", 0.3778, 0.375, 0.1129], ["Si", 0.1223, 0.625, 0.1129], ["Ge", 0.3778, 0.875, 0.1129], ["Si", 0.6223, 0.125, 0.1129], ["Ge", 0.8778, 0.375, 0.1129], ["Si", 0.6223, 0.625, 0.1129], ["Ge", 0.8778, 0.875, 0.1129], ["Si", 0.0014, 0.0013, 0.0771], ["Ge", 0.2468, 0.2515, 0.0744], ["Si", 0.9968, 0.5052, 0.0746], ["Ge", 0.2535, 0.7446, 0.0766], ["Si", 0.4999, 0.0049, 0.0752], ["Ge", 0.7411, 0.2576, 0.0773], ["Si", 0.5033, 0.5028, 0.0735], ["Ge", 0.7467, 0.7494, 0.073], ["Si", 0.115, 0.3754, 0.0388], ["Ge", 0.3808, 0.1334, 0.036], ["Si", 0.1223, 0.8704, 0.0433], ["Ge", 0.3888, 0.6354, 0.0352], ["Si", 0.6256, 0.3795, 0.0361], ["Ge", 0.8782, 0.1357, 0.0444], ["Si", 0.621, 0.8826, 0.0377], ["Ge", 0.8821, 0.6338, 0.033], ["Si", 0.9768, 0.263, 0.0031], ["Ge", 0.2527, 0.9844, 0.0055], ["Si", 0.0332, 0.7455, 0.9994], ["Ge", 0.2247, 0.5257, 0.0055], ["Si", 0.5319, 0.2326, 0.9995], ["Ge", 0.7421, 0.029, 0.0057], ["Si", 0.48, 0.7959, 0.9978], ["Ge", 0.7747, 0.4805, 0.9954], ["O", 0.9425, 0.8886, 0.686], ["O", 0.8473, 0.6844, 0.68], ["O", 0.1919, 0.1888, 0.8589], ["Nb", 0.2437, 0.0856, 0.6159], ["O", 0.428, 0.7232, 0.7517], ["Nb", 0.1353, 0.409, 0.7887], ["Nb", 0.5133, 0.7887, 0.7067], ["O", 0.1228, 0.1838, 0.5055], ["O", 0.1949, 0.8145, 0.661], ["O", 0.286, 0.2924, 0.4183], ["O", 0.4556, 0.6197, 0.5234], ["Nb", 0.9159, 0.3329, 0.8651], ["O", 0.4274, 0.2823, 0.8289], ["Nb", 0.7609, 0.563, 0.7058], ["O", 0.0768, 0.9839, 0.6284], ["O", 0.5381, 0.7751, 0.9583], ["O", 0.7488, 0.4381, 0.6703], ["Nb", 0.3195, 0.9137, 0.4559], ["Nb", 0.6708, 0.6137, 0.5835], ["O", 0.867, 0.1996, 0.4732], ["O", 0.6608, 0.8641, 0.6866], ["O", 0.1858, 0.9285, 0.8834], ["O", 0.4438, 0.4765, 0.4097], ["O", 0.4122, 0.0394, 0.8482], ["O", 0.6186, 0.6513, 0.7181], ["Nb", 0.8712, 0.3931, 0.6345], ["O", 0.2735, 0.723, 0.5865], ["O", 0.4376, 0.7312, 0.6655], ["O", 0.273, 0.4544, 0.9644], ["O", 0.3371, 0.3386, 0.8977], ["O", 0.9661, 0.0581, 0.5609], ["O", 0.2061, 0.008, 0.8195], ["Nb", 0.8729, 0.376, 0.4553], ["O", 0.7383, 0.8148, 0.4147], ["Nb", 0.1803, 0.3627, 0.6091], ["Nb", 0.3506, 0.5924, 0.5628], ["O", 0.0403, 0.3635, 0.897], ["O", 0.9462, 0.1776, 0.8483], ["O", 0.306, 0.4717, 0.5983], ["O", 0.9685, 0.9727, 0.4948], ["O", 0.6302, 0.1318, 0.9887], ["O", 0.9358, 0.0044, 0.4164], ["Nb", 0.9469, 0.0878, 0.6086], ["Nb", 0.7929, 0.8307, 0.6573], ["O", 0.2163, 0.2666, 0.7918], ["Nb", 0.3581, 0.6485, 0.791], ["O", 0.7928, 0.5048, 0.6028], ["O", 0.2077, 0.9315, 0.4955], ["O", 0.5105, 0.5509, 0.9546], ["Nb", 0.0589, 0.033, 0.8537], ["O", 0.6301, 0.6923, 0.4711], ["Nb", 0.1051, 0.2858, 0.6981], ["O", 0.6403, 0.6403, 0.8934], ["O", 0.3861, 0.5682, 0.8986], ["O", 0.8846, 0.3652, 0.9898], ["O", 0.3643, 0.8798, 0.9911], ["O", 0.778, 0.3017, 0.4166], ["O", 0.1988, 0.3598, 0.6634], ["O", 0.0146, 0.1731, 0.971], ["O", 0.3142, 0.3086, 0.4946], ["O", 0.1822, 0.9565, 0.727], ["O", 0.5126, 0.4399, 0.4774], ["O", 0.2085, 0.0364, 0.566], ["O", 0.9974, 0.8314, 0.9662], ["Nb", 0.0007, 0.0057, 0.9527], ["O", 0.5532, 0.409, 0.889], ["O", 0.1699, 0.0034, 0.9652], ["O", 0.2466, 0.439, 0.8416], ["O", 0.0362, 0.1247, 0.691], ["O", 0.7659, 0.4665, 0.4793], ["Nb", 0.8675, 0.0393, 0.4626], ["O", 0.6201, 0.6219, 0.3877], ["O", 0.2288, 0.5295, 0.5326], ["Ti", 0.3086, 0.0554, 0.7202], ["Nb", 0.3594, 0.4019, 0.4511], ["O", 0.9553, 0.4673, 0.4174], ["O", 0.2602, 0.0566, 0.6681], ["O", 0.6285, 0.4708, 0.5486], ["O", 0.1212, 0.6204, 0.3924], ["O", 0.0296, 0.4409, 0.6164], ["O", 0.8344, 0.0025, 0.9677], ["Nb", 0.412, 0.4315, 0.9373], ["Ti", 0.1903, 0.334, 0.876], ["O", 0.8344, 0.5189, 0.7446], ["O", 0.2452, 0.2055, 0.721], ["O", 0.4699, 0.8766, 0.4785], ["O", 0.9894, 0.0263, 0.9047], ["O", 0.0092, 0.4014, 0.8213], ["O", 0.3232, 0.0539, 0.4364], ["Nb", 0.6049, 0.5459, 0.5049], ["O", 0.1247, 0.6379, 0.9877], ["O", 0.479, 0.2976, 0.9636], ["O", 0.699, 0.6827, 0.5407], ["O", 0.2358, 0.4945, 0.4635], ["O", 0.1149, 0.1303, 0.3916], ["O", 0.317, 0.2281, 0.6099], ["O", 0.4264, 0.8171, 0.8886], ["O", 0.5033, 0.6229, 0.5942], ["Nb", 0.7108, 0.4644, 0.8994], ["O", 0.7269, 0.7445, 0.6186], ["O", 0.8181, 0.4881, 0.8615], ["O", 0.2244, 0.5586, 0.7773], ["O", 0.7522, 0.5015, 0.948], ["O", 0.1436, 0.3369, 0.5584], ["O", 0.8351, 0.9751, 0.6282], ["O", 0.0159, 0.3901, 0.4855], ["Nb", 0.321, 0.7945, 0.6313], ["O", 0.3773, 0.0886, 0.7695], ["Ti", 0.4195, 0.4203, 0.8518], ["Nb", 0.3233, 0.1415, 0.8125], ["Nb", 0.1695, 0.38, 0.5096], ["O", 0.7877, 0.3064, 0.899], ["O", 0.6331, 0.1109, 0.3929], ["Nb", 0.3186, 0.9027, 0.8564], ["O", 0.3638, 0.9424, 0.6158], ["O", 0.5121, 0.9099, 0.4118], ["O", 0.4418, 0.9377, 0.7138], ["O", 0.9619, 0.3535, 0.6782], ["O", 0.9724, 0.9299, 0.8321], ["O", 0.4559, 0.5455, 0.8182], ["O", 0.0785, 0.3807, 0.7424], ["O", 0.0951, 0.1955, 0.6168], ["Nb", 0.0881, 0.9632, 0.6826], ["Nb", 0.111, 0.0394, 0.5242], ["O", 0.7177, 0.9659, 0.4736], ["Nb", 0.5007, 0.6857, 0.9142], ["Nb", 0.6186, 0.8429, 0.4527], ["O", 0.8534, 0.2358, 0.6164], ["O", 0.2644, 0.7965, 0.4216], ["O", 0.3094, 0.7705, 0.8217]]}, "structure_after_r2scan": {"lattice_angstrom": [[11.106, 0.0, 0.0], [0.0, 11.106, 0.0], [0.0, 0.0, 36.886]], "sites_fractional": [["Si", 0.0186, 0.029, 0.3763], ["Ge", 0.2371, 0.2245, 0.3738], ["Si", 0.027, 0.5142, 0.3808], ["Ge", 0.2266, 0.7322, 0.3751], ["Si", 0.5433, 0.0009, 0.3788], ["Ge", 0.7266, 0.2337, 0.3759], ["Si", 0.518, 0.5259, 0.3739], ["Ge", 0.729, 0.7314, 0.3705], ["Si", 0.1231, 0.3738, 0.3406], ["Ge", 0.3885, 0.1086, 0.3426], ["Si", 0.1134, 0.876, 0.3405], ["Ge", 0.3771, 0.6299, 0.3377], ["Si", 0.6128, 0.3728, 0.3393], ["Ge", 0.8781, 0.1307, 0.3389], ["Si", 0.6257, 0.8751, 0.3345], ["Ge", 0.8859, 0.6164, 0.3414], ["Si", 0.0029, 0.2536, 0.3012], ["Ge", 0.2478, 0.9966, 0.3027], ["Si", 0.999, 0.7485, 0.3018], ["Ge", 0.2467, 0.4992, 0.3016], ["Si", 0.4976, 0.2443, 0.3018], ["Ge", 0.7525, 0.0033, 0.3001], ["Si", 0.5, 0.7518, 0.2995], ["Ge", 0.7475, 0.4967, 0.3026], ["Si", 0.1223, 0.125, 0.2635], ["Ge", 0.3778, 0.375, 0.2635], ["Si", 0.1223, 0.625, 0.2635], ["Ge", 0.3778, 0.875, 0.2635], ["Si", 0.6223, 0.125, 0.2635], ["Ge", 0.8778, 0.375, 0.2635], ["Si", 0.6223, 0.625, 0.2635], ["Ge", 0.8778, 0.875, 0.2635], ["Si", 0.0027, 0.0, 0.2258], ["Ge", 0.2472, 0.25, 0.2258], ["Si", 0.0027, 0.5, 0.2258], ["Ge", 0.2472, 0.75, 0.2258], ["Si", 0.5027, 0.0, 0.2258], ["Ge", 0.7472, 0.25, 0.2258], ["Si", 0.5027, 0.5, 0.2258], ["Ge", 0.7472, 0.75, 0.2258], ["Si", 0.1223, 0.375, 0.1882], ["Ge", 0.3778, 0.125, 0.1882], ["Si", 0.1223, 0.875, 0.1882], ["Ge", 0.3778, 0.625, 0.1882], ["Si", 0.6223, 0.375, 0.1882], ["Ge", 0.8778, 0.125, 0.1882], ["Si", 0.6223, 0.875, 0.1882], ["Ge", 0.8778, 0.625, 0.1882], ["Si", 0.0027, 0.25, 0.1505], ["Ge", 0.2472, 0.0, 0.1505], ["Si", 0.0027, 0.75, 0.1505], ["Ge", 0.2472, 0.5, 0.1505], ["Si", 0.5027, 0.25, 0.1505], ["Ge", 0.7472, 0.0, 0.1505], ["Si", 0.5027, 0.75, 0.1505], ["Ge", 0.7472, 0.5, 0.1505], ["Si", 0.1223, 0.125, 0.1129], ["Ge", 0.3778, 0.375, 0.1129], ["Si", 0.1223, 0.625, 0.1129], ["Ge", 0.3778, 0.875, 0.1129], ["Si", 0.6223, 0.125, 0.1129], ["Ge", 0.8778, 0.375, 0.1129], ["Si", 0.6223, 0.625, 0.1129], ["Ge", 0.8778, 0.875, 0.1129], ["Si", 0.0035, 0.9985, 0.0769], ["Ge", 0.249, 0.2495, 0.0743], ["Si", 0.9985, 0.5021, 0.0741], ["Ge", 0.2561, 0.7416, 0.0765], ["Si", 0.5018, 0.0021, 0.0746], ["Ge", 0.744, 0.2538, 0.0768], ["Si", 0.5044, 0.5005, 0.0732], ["Ge", 0.7475, 0.7481, 0.0729], ["Si", 0.1169, 0.3704, 0.0377], ["Ge", 0.3799, 0.1277, 0.0351], ["Si", 0.125, 0.8667, 0.043], ["Ge", 0.3889, 0.6301, 0.0337], ["Si", 0.6243, 0.373, 0.0353], ["Ge", 0.8794, 0.1295, 0.043], ["Si", 0.6228, 0.8793, 0.0361], ["Ge", 0.8808, 0.6296, 0.0322], ["Si", 0.9799, 0.2563, 0.0021], ["Ge", 0.2583, 0.9738, 0.0045], ["Si", 0.0343, 0.7413, 1.0], ["Ge", 0.2235, 0.5214, 0.0041], ["Si", 0.5299, 0.2262, 0.9986], ["Ge", 0.7425, 0.0262, 0.0032], ["Si", 0.4824, 0.7881, 0.9969], ["Ge", 0.7769, 0.4692, 0.9963], ["O", 0.0007, 0.8322, 0.6778], ["O", 0.8868, 0.6402, 0.6769], ["O", 0.2098, 0.1684, 0.8528], ["Nb", 0.2815, 0.0494, 0.6115], ["O", 0.4597, 0.6913, 0.749], ["Nb", 0.1662, 0.3798, 0.7844], ["Nb", 0.5597, 0.7609, 0.7067], ["O", 0.1394, 0.1716, 0.5037], ["O", 0.2574, 0.7759, 0.6526], ["O", 0.2941, 0.29, 0.414], ["O", 0.4728, 0.6274, 0.5194], ["Nb", 0.9305, 0.3063, 0.8675], ["O", 0.4494, 0.2528, 0.8283], ["Nb", 0.8009, 0.529, 0.7061], ["O", 0.1263, 0.9475, 0.6222], ["O", 0.5441, 0.7551, 0.9581], ["O", 0.7832, 0.4035, 0.6712], ["Nb", 0.3507, 0.9125, 0.4467], ["Nb", 0.6864, 0.5786, 0.5854], ["O", 0.886, 0.1852, 0.4678], ["O", 0.7129, 0.8315, 0.685], ["O", 0.2024, 0.9025, 0.8797], ["O", 0.4439, 0.4841, 0.409], ["O", 0.4343, 0.0062, 0.8453], ["O", 0.6636, 0.623, 0.7193], ["Nb", 0.8962, 0.3493, 0.6332], ["O", 0.3017, 0.6946, 0.5799], ["O", 0.4901, 0.7116, 0.6652], ["O", 0.2653, 0.4526, 0.9609], ["O", 0.3415, 0.3266, 0.8928], ["O", 0.0015, 0.0252, 0.5587], ["O", 0.2271, 0.9847, 0.8163], ["Nb", 0.8818, 0.3653, 0.4544], ["O", 0.7464, 0.803, 0.4133], ["Nb", 0.2102, 0.3324, 0.6071], ["Nb", 0.3846, 0.5662, 0.5585], ["O", 0.0641, 0.3404, 0.8957], ["O", 0.9598, 0.1564, 0.8474], ["O", 0.3272, 0.4469, 0.5973], ["O", 0.9969, 0.9582, 0.491], ["O", 0.6312, 0.1303, 0.9861], ["O", 0.9453, 0.9884, 0.4133], ["Nb", 0.9844, 0.0528, 0.6063], ["Nb", 0.8369, 0.7893, 0.6547], ["O", 0.258, 0.2456, 0.786], ["Nb", 0.3848, 0.6174, 0.7874], ["O", 0.7912, 0.4552, 0.6011], ["O", 0.2387, 0.9368, 0.4864], ["O", 0.5066, 0.5321, 0.9532], ["Nb", 0.0781, 0.014, 0.8529], ["O", 0.6501, 0.6777, 0.4729], ["Nb", 0.1313, 0.238, 0.6959], ["O", 0.6559, 0.6163, 0.8928], ["O", 0.4064, 0.5447, 0.8941], ["O", 0.8886, 0.3583, 0.988], ["O", 0.3697, 0.8736, 0.9869], ["O", 0.7784, 0.3023, 0.4166], ["O", 0.2162, 0.3255, 0.6622], ["O", 0.0172, 0.1677, 0.9694], ["O", 0.3262, 0.2919, 0.4895], ["O", 0.2331, 0.9096, 0.7213], ["O", 0.5208, 0.4351, 0.4753], ["O", 0.2454, 0.014, 0.5603], ["O", 0.9966, 0.8276, 0.9667], ["Nb", 0.0041, 0.9993, 0.952], ["O", 0.5754, 0.3824, 0.886], ["O", 0.1719, 0.9963, 0.9648], ["O", 0.2785, 0.4247, 0.8343], ["O", 0.0806, 0.0691, 0.6854], ["O", 0.7731, 0.4476, 0.4817], ["Nb", 0.8883, 0.0229, 0.4606], ["O", 0.6234, 0.6188, 0.3856], ["O", 0.2619, 0.4999, 0.5303], ["Ti", 0.352, 0.0176, 0.7173], ["Nb", 0.3631, 0.3954, 0.4476], ["O", 0.9628, 0.4606, 0.4172], ["O", 0.309, 0.0184, 0.6628], ["O", 0.5859, 0.4612, 0.5511], ["O", 0.1272, 0.6151, 0.3911], ["O", 0.0458, 0.4045, 0.6166], ["O", 0.835, 0.0007, 0.9648], ["Nb", 0.4019, 0.4161, 0.9353], ["Ti", 0.1986, 0.3202, 0.8661], ["O", 0.8834, 0.4863, 0.7435], ["O", 0.2747, 0.1624, 0.717], ["O", 0.4891, 0.8675, 0.4762], ["O", 0.0066, 0.0077, 0.9028], ["O", 0.0611, 0.3628, 0.8241], ["O", 0.351, 0.0503, 0.4251], ["Nb", 0.6146, 0.5301, 0.5041], ["O", 0.1261, 0.636, 0.9865], ["O", 0.4691, 0.2855, 0.9625], ["O", 0.7323, 0.6334, 0.5423], ["O", 0.2338, 0.478, 0.4615], ["O", 0.1189, 0.1253, 0.3897], ["O", 0.342, 0.2016, 0.6065], ["O", 0.4384, 0.7892, 0.8872], ["O", 0.5159, 0.6317, 0.5974], ["Nb", 0.7246, 0.4434, 0.8993], ["O", 0.7578, 0.7046, 0.6173], ["O", 0.8349, 0.4558, 0.8599], ["O", 0.2542, 0.5267, 0.77], ["O", 0.7506, 0.4854, 0.948], ["O", 0.1619, 0.3203, 0.5575], ["O", 0.8807, 0.932, 0.6254], ["O", 0.0257, 0.3756, 0.4852], ["Nb", 0.3853, 0.7568, 0.6221], ["O", 0.4048, 0.0557, 0.7675], ["Ti", 0.4426, 0.3946, 0.8492], ["Nb", 0.3475, 0.1104, 0.8103], ["Nb", 0.1825, 0.36, 0.5071], ["O", 0.8122, 0.2872, 0.9032], ["O", 0.6359, 0.107, 0.3921], ["Nb", 0.3374, 0.8718, 0.8539], ["O", 0.4092, 0.91, 0.6074], ["O", 0.5225, 0.902, 0.4116], ["O", 0.4952, 0.914, 0.713], ["O", 0.9807, 0.2849, 0.6748], ["O", 0.9948, 0.9155, 0.8286], ["O", 0.4859, 0.5168, 0.8136], ["O", 0.1014, 0.333, 0.7397], ["O", 0.1284, 0.16, 0.6137], ["Nb", 0.1437, 0.9115, 0.6758], ["Nb", 0.142, 0.0219, 0.5197], ["O", 0.7405, 0.9488, 0.4731], ["Nb", 0.5159, 0.6616, 0.9141], ["Nb", 0.6368, 0.8283, 0.453], ["O", 0.8819, 0.195, 0.6121], ["O", 0.2814, 0.7925, 0.4166], ["O", 0.3342, 0.7419, 0.8179]]}, "definitions": "The barrier for holes is the channel's valence edge less the insulator's, and that for electrons is the insulator's conduction edge less the channel's. By our own rule, the glass's valence edge passes over one filled level for every 20 anions, which in oxides usually puts it 0.2 to 0.7 eV under the highest, and with nitrogen can put it further. Its conduction edge passes over up to as many empty levels that are spread over fewer than ten atoms.", "run_times": ["r²SCAN and HSE06 on the channel's crystal in our DFT code (8 atoms): 40 s on 16 vCPUs (AMD EPYC).", "melt, quench and vibrations of the glass with PET-MAD, 6 runs (100 atoms): 1,045 to 1,788 s each on 4 vCPUs (Intel Xeon).", "r²SCAN relaxation of the glass in our DFT code, 6 runs (100 atoms): 202 to 709 s each on 16 vCPUs (AMD EPYC, Intel Xeon).", "levels of the glass in our DFT code, once with HSE06 and twice with dielectric-dependent PBE0, 6 runs (100 atoms): 362 to 829 s each on 16 vCPUs (AMD EPYC, Intel Xeon).", "melt and quench of the insulator on the channel with PET-MAD, 10 runs (218 atoms): 491 to 1,138 s each on 16 vCPUs (AMD EPYC, Intel Xeon).", "r²SCAN relaxation of the stack in our DFT code, 10 runs (218 atoms): 275 to 552 s each on 16 vCPUs (AMD EPYC, Intel Xeon)."]}